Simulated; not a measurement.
{"material": "amorphous Hf₇₄Si₁₈Mg₈ oxide", "nominal_atomic_percent": {"Hf": 25.34, "Mg": 2.74, "O": 65.75, "Si": 6.16}, "how_its_cells_were_made": "The learned potential PET-MAD-S 1.6 cooled 6 melts of about 99 atoms (starting temperature 4100 to 4500 K) at 90 to 99 K/ps, with its pressure corrected to DFT's, to 45% of their starting temperature, and then to 300 K in a few ps. VASP, in r²SCAN+rVV10 without spin, then relaxed each glass's atoms and volume at 0 K. Springs kept the hot anions from pairing. So fast a quench leaves more disorder than a real glass has, and the composition may really crystallise or unmix.", "cell": "Number 4 of 6. One cell's values scatter about the glass's.", "atoms_in_the_cell": {"Hf": 25, "Mg": 3, "O": 65, "Si": 6}, "structure": {"method": "A learned potential's quench, last relaxed in r²SCAN+rVV10 by our DFT code.", "cubic_cell_side_angstrom": 10.582, "positions_angstrom": {"Hf": [[8.11, 2.39, 3.91], [9.49, 6.21, 9.6], [4.04, 4.81, 7.45], [10.21, 9.05, 8.01], [1.39, 3.1, 9.57], [6.73, 7.55, 7.91], [3.58, 10.26, 3.64], [9.22, 8.38, 1.8], [4.91, 2.92, 2.62], [5.22, 5.76, 10.23], [5.37, 2.15, 5.79], [1.28, 9.95, 1.39], [6.91, 8.14, 4.04], [2.24, 2.17, 6.82], [7.78, 0.46, 7.09], [4.6, 8.88, 0.52], [9.87, 3.67, 6.75], [5.21, 1.77, 9.68], [7.19, 3.71, 8.4], [8.73, 1.06, 10.53], [4.07, 7.49, 5.58], [9.51, 7.19, 5.24], [4.46, 6.38, 2.62], [1.95, 6.8, 10.33], [10.56, 10.24, 4.91]], "Mg": [[1.12, 2.29, 3.8], [6.83, 5.06, 5.22], [1.46, 7.36, 2.95]], "O": [[6.67, 1.53, 2.65], [6.15, 3.46, 4.18], [7.57, 9.58, 2.62], [3.73, 3.3, 6.07], [4.38, 1.49, 4.02], [2.59, 9.32, 5.25], [0.61, 6.21, 4.29], [5.03, 10.22, 2.07], [8.6, 7.1, 3.29], [1.92, 0.68, 2.8], [3.84, 0.7, 6.5], [4.33, 10.48, 9.72], [9.8, 1.36, 4.07], [5.19, 4.79, 1.53], [4.71, 2.03, 0.93], [3.04, 1.72, 8.86], [1.41, 1.07, 5.39], [0.52, 7.61, 9.11], [2.3, 3.96, 8.01], [3.12, 7.04, 3.88], [3.0, 3.68, 3.1], [5.59, 6.4, 4.33], [6.03, 1.6, 7.74], [7.14, 1.15, 5.3], [2.68, 5.9, 6.16], [8.66, 3.96, 5.08], [9.78, 10.33, 1.12], [9.2, 5.11, 0.74], [8.4, 2.44, 7.35], [1.48, 0.73, 10.4], [8.66, 2.82, 2.0], [0.23, 9.01, 3.28], [6.74, 9.38, 7.36], [0.62, 7.86, 1.15], [8.95, 10.52, 8.98], [6.89, 0.13, 0.37], [5.68, 7.81, 9.71], [3.52, 5.96, 9.14], [2.54, 3.51, 0.53], [0.45, 2.36, 7.83], [2.94, 8.98, 2.18], [5.21, 6.47, 6.98], [10.11, 2.7, 10.55], [6.05, 4.01, 6.72], [7.24, 2.43, 9.95], [0.24, 8.45, 6.2], [8.8, 7.63, 8.05], [5.14, 9.04, 4.62], [0.79, 5.19, 9.9], [8.59, 9.04, 4.96], [3.91, 8.63, 7.27], [7.61, 6.8, 5.83], [9.04, 4.63, 8.32], [5.78, 7.75, 2.11], [7.0, 5.7, 9.17], [9.7, 0.05, 6.69], [5.09, 3.88, 9.16], [2.12, 5.8, 1.75], [8.63, 7.64, 0.15], [1.94, 10.21, 7.92], [1.1, 3.74, 5.45], [3.87, 7.02, 0.7], [2.53, 9.08, 10.26], [0.52, 3.69, 2.24], [10.54, 5.69, 6.58]], "Si": [[3.09, 9.87, 6.73], [2.06, 4.21, 1.88], [9.74, 3.71, 1.24], [2.66, 0.07, 9.43], [1.23, 5.41, 5.57], [6.57, 0.1, 1.96]]}}, "density": {"method": "The volume that VASP's r²SCAN+rVV10 gave after the learned potential's quench.", "known_error": "It was 4% from the measured density (root mean square) in 45 oxide glasses and dense films.", "g_per_cm3": 8.05}, "thermal_conductivity": {"method": "Calculated by the harmonic theory of Allen and Feldman, in r²SCAN+rVV10 without spin, by our plane-wave PAW DFT code. That relaxed the cell's atoms again at its volume, to 0.003 eV/Å, and found its force constants by perturbation theory, at 500 eV and Γ. They were interpolated to 4×4×4 wavevectors, with the long-ranged forces of the Born charges. A mode's diffusivity sums its couplings to the others by the heat flux, and we gave that sum's delta function a Gaussian's standard deviation of 1.2 meV, which is four spacings of the lower half of the modes. The modes have Bose–Einstein statistics, and the structure is frozen at every temperature. Anharmonicity, the long free paths of sound waves, any electrons' heat and a film's interfaces are left out.", "known_error": "It usually reads low, and it failed its check on films. For about 55 bulk oxide glasses at room temperature, it gave a median 0.8 of the measured value, and 0.65 to 1.1 for eight in ten. About a quarter of those were measured as diffusivities, which we multiplied by our own heat capacities. For 19 oxide and nitride films the median was 0.8 too, but that range was 0.5 to 1.6, and it predicted the changes between one laboratory's films no better than assuming none. In–Zn and In–Ga–Zn oxides read 0.45 to 0.75, and no oxide of Hf or Zr could be checked. Other temperatures are nearly unchecked, and the cold values can be much lower still, as Si₃N₄'s was at 100 K.", "at_300_k_w_per_m_k": 0.778, "along_x_y_and_z_at_300_k_w_per_m_k": [0.769, 0.77, 0.793], "by_temperature_w_per_m_k": {"100 K": 0.372, "150 K": 0.519, "200 K": 0.633, "250 K": 0.717, "300 K": 0.778, "400 K": 0.854, "500 K": 0.897, "600 K": 0.923}}, "dielectric_response": {"method": "Perturbation theory in r²SCAN+rVV10 by our DFT code, on a shifted 2×2×2 mesh, with the ions' part from the harmonic modes at Γ. One soft mode can dominate that part in a cell.", "known_error": "These weren't themselves checked against measurements. In 356 oxide cells both constants were a median 2% above those of a method in VASP, whose static constant erred by about 25% against measured oxides. That one was 1.6 to 1.8 times too high for five of nine films with much La or Zr, and only 0.4 to 0.6 of the four highest measured constants, those of Nb₂O₅, SrTa₂O₆, LaLuO₃ and a bismuth borate.", "electronic_dielectric_constant": 3.98, "static_dielectric_constant": 19.0, "mean_born_charges_e": {"Hf": 4.92, "Mg": 2.22, "O": -2.31, "Si": 3.42}}, "run_times": ["r²SCAN+rVV10 relaxation, perturbation theory with a field and Allen–Feldman sums in our DFT code (99 atoms): 684 s on 16 vCPUs (AMD EPYC)."]}